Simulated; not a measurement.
{"formula": "Mg2Pt", "space_group": "I4/mcm", "property": "dilute substitutional solute", "of": {"solute": "In"}, "method": {"name": "r²SCAN supercell, relaxed in a fixed cell and corrected for its strain", "program": "dft", "known_error": "In pure non-magnetic metals, plain r²SCAN missed 22 measured heats of solution by 0.13 eV on average and up to 0.5, 32 changes of volume by 0.6 Å³ and up to 3.8, with transition metals' the worst, and 18 bindings with a vacancy by 0.07 eV and up to 0.2, and all three heats at saturation were 0.3 to 0.7 eV too high; no compound was checked."}, "notes": ["One atom of In took the place of one of Mg or Pt in a supercell of 48 atoms that repeats every 10.6 Å, and the atoms were relaxed in the fixed cell. Each of two unlike sites was calculated.", "The values leave out spin–orbit coupling."], "values": {"replaces": "Mg", "heat_of_solution_from_its_element_eV": -0.12, "chemical_potential_of_the_replaced_atom_for_that_heat_from_its_element_eV": -0.34, "heat_of_solution_at_saturation_eV": 0.19, "change_of_volume_Å3_per_solute_atom": 0.4}, "structure": {"cell": {"a": 6.314, "c": 5.643}, "sites": [["Mg", "8h", 0.1829, 0.6829, 0], ["Pt", "4a", 0, 0, 0.25]], "relaxed_in": "r²SCAN", "starting_structure": "a calculated one from the Materials Project"}, "ground_state": {"method": "r²SCAN", "program": "dft", "energy_above_hull_meV_per_atom": 0, "magnetic_order": "none"}, "notes_on_the_results": {"notes": ["Its heat of solution on Mg is −0.12 eV, counted from tetragonal In (space group I4/mmm), so dissolving it gives off heat. That is for the growth of the host that favours the solute most, with a chemical potential, counted from the element at 0 K, of −0.34 eV for Mg, in equilibrium with solid Mg₃Pt₂ from our own calculations. The heat would be 0.77 eV on Pt, in the growth that favours each. So those differences needn't be site preferences. The In prefers the site of Mg to that of Pt by 1.04 eV where the host is grown poorest in Mg, and the site of Mg to that of Pt by 0.81 eV where it is poorest in Pt. At saturation the heat on Mg is 0.19 eV, with chemical potentials, counted from the elements at 0 K, of −0.31 eV for In and −0.34 eV for Mg, in equilibrium with solid Mg₃Pt₂ from our own calculations and solid Mg₇Pt₄In₅ from our own calculations. That heat depends on how stable solid Mg₃Pt₂ and solid Mg₇Pt₄In₅ really are, for which only a predicted structure was used. The higher the heat at saturation, the less dissolves.", "With the In on Mg, relaxing moves the nearest atoms: 4 Pt by 0.02 Å outwards; 2 Mg by 0.01 Å outwards. The In ends 0.14 Å off the site, and as nearest neighbours has 4 Pt at 2.76 Å and 5 Mg at 3.10 to 3.23 Å. By the cell's stress and the host's bulk modulus, each atom of In would swell the crystal by 0.4 Å³, or 2% of a mean atom's volume. This state has no moments, and no run started with one on the solute.", "On Pt the In would change the volume by +8.7 Å³, and has 2 Pt at 2.77 Å and 8 Mg at 2.85 Å.", "No site between the atoms was calculated. Each cell was relaxed again after the In had been pushed 0.3 Å off its place, so that no symmetry could hold it. That gained no more than 0.02 eV. A lower form may still have been missed. Zero-point motion and the entropy of vibrations are left out."]}, "run_times": {"this_property": ["Choice of a supercell: 3 s on 16 vCPUs (AMD EPYC).", "r²SCAN single point, 3 runs (6 atoms, 1,536 k-points): 15 to 17 s each on 4 vCPUs (Intel Xeon), summing to 48 s.", "r²SCAN single point, 4 runs (48 atoms): from 54 s (3×3×3 k-mesh, spin-polarised) to 2.4 min (192 k-points) on 16 vCPUs (Intel Xeon), summing to 7.3 min.", "r²SCAN relaxation in a fixed cell, 6 runs (48 atoms, 3×3×3 k-mesh): from 29 s (4 steps) to 1.7 min (5 steps) on 16 vCPUs (Intel Xeon), summing to 5.8 min.", "Together these used 3.6 vCPU-hours.", "Its runs, timed or not, include those on the perfect crystal, but not any shared ones behind its elements' energies and its competing phases."]}}